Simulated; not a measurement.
{"formula": "K2NaLaBr6", "space_group": "P2_1/c", "property": "electric field gradients and quadrupole couplings", "method": {"name": "r²SCAN+rVV10", "program": "dft", "known_error": "In our tests on 74 crystals, 83 quadrupole couplings of various elements lay typically 10% from the measured ones, and within 25% four times in five, though small ones can be far off."}, "notes": ["The gradients are for atoms at rest. Vzz is the tensor's principal value of largest size. A coupling is the size of eQVzz/h, for the isotope's tabulated quadrupole moment Q (Stone, IAEA, INDC(NDS)-0833, 2021). A site's number counts its element's sites in the structure's order.", "The remaining notes are on the crystal's structure and ground state.", "The gap of a halide in r²SCAN+rVV10 is typically 25 to 35% too narrow, by our tests."], "caution": "Some of these results are doubtful; see the notes after them.", "values": {"sites": {"K": {"Vzz_1e21_V_per_m2": -0.81, "asymmetry": 0.61, "isotope": "39K", "quadrupole_coupling_size_MHz": 1.18, "highest_NQR_line_MHz": 0.624}, "Na": {"Vzz_1e21_V_per_m2": 0.157, "asymmetry": 0.44, "isotope": "23Na", "quadrupole_coupling_size_MHz": 0.394, "highest_NQR_line_MHz": 0.204}, "La": {"Vzz_1e21_V_per_m2": 1.29, "asymmetry": 0.9, "isotope": "139La", "quadrupole_coupling_size_MHz": 6.41, "highest_NQR_line_MHz": 1.25}, "Br1": {"Vzz_1e21_V_per_m2": 5.1, "asymmetry": 0.37, "Vzz_axis": "at 17° to its shortest bond (to La)", "isotope": "79Br", "quadrupole_coupling_size_MHz": 38.0, "highest_NQR_line_MHz": 19.5}, "Br2": {"Vzz_1e21_V_per_m2": 6.34, "asymmetry": 0.46, "Vzz_axis": "towards a neighbouring La", "isotope": "79Br", "quadrupole_coupling_size_MHz": 47.3, "highest_NQR_line_MHz": 24.5}, "Br3": {"Vzz_1e21_V_per_m2": 5.16, "asymmetry": 0.76, "Vzz_axis": "towards a neighbouring La", "isotope": "79Br", "quadrupole_coupling_size_MHz": 38.5, "highest_NQR_line_MHz": 21.1}}}, "structure": {"cell": {"a": 7.494, "b": 8.16, "c": 13.121, "beta": 123.16}, "sites": [["K", "4e", 0.2098, 0.0907, 0.7459], ["Na", "2a", 0, 0, 0], ["La", "2d", 0.5, 0, 0.5], ["Br", "4e", 0.1213, 0.1888, 0.4408], ["Br", "4e", 0.2586, 0.6925, 0.4385], ["Br", "4e", 0.3721, 0.0375, 0.2468]], "relaxed_in": "r²SCAN+rVV10", "starting_structure": "a calculated one from the Alexandria database"}, "ground_state": {"method": "r²SCAN+rVV10", "program": "dft", "energy_above_hull_meV_per_atom": 43, "magnetic_order": "none"}, "notes_on_the_results": {"notes": ["By Löwdin's projections, Br1's p orbital along the axis of Vzz holds 1.80 electrons, and the two across it 1.89 each on average; Br2's p orbital along the axis of Vzz holds 1.80 electrons, and the two across it 1.89 each on average; Br3's p orbital along the axis of Vzz holds 1.80 electrons, and the two across it 1.89 each on average. These counts move charge from anions to cations, so they compare only between sites with like neighbours, and to about 0.03 electron. In our tests an imbalance of under 0.2 electron followed the gradient poorly.", "Where the asymmetry is near 1, Vzz's sign and axis say little."]}, "run_times": {"this_property": ["r²SCAN+rVV10 single point with electric field gradients (20 atoms, 60 k-points): 19 s on 16 vCPUs (Intel Xeon).", "r²SCAN+rVV10 single point (20 atoms, 60 k-points): 22 s on 16 vCPUs (Intel Xeon).", "Together these used 11 vCPU-minutes."]}}